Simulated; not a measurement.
{"film": "amorphous In–Ga–Zn oxide (In:Ga:Zn = 1:4:1)", "defect": "one H in an oxygen vacancy", "method": "Plane-wave PAW DFT in VASP 6.6.1, with the potentials In_d, Ga_d_GW, Zn, O and H, at 450 eV, in a periodic amorphous cell of about 72 metal atoms, made self-consistent at the one k-point (¼, ¼, ¼). Each run begins with a rough one in PBEsol, which in a charged cell gives a BRMIX warning, as it starts from neutral atoms. Every run is a single point at a structure that r²SCAN relaxed in our DFT code, in a cell that a learned potential had quenched. A defect's structure is a minimum from a search about one site. It needn't be the lowest there, nor its charge the stable one. The cell has one defect for about 100 O, and a uniform background cancels any charge. Its O are matched to the perfect film's by the least movement, which also names any vacant site, and a distance from the defect is from the nearest of that site and its H. r²SCAN and LAK are meta-GGAs, and HSE06 is a screened hybrid. A shift is a core electron's binding energy, as XPS sees it, less its element's mean in the perfect cell. An initial-state shift has no hole, and is that of the depth of r²SCAN's 1s level, for the metals too. A shift with the hole comes from the cost in total energy of taking an electron from one atom's O 1s, In 3d, Ga 2p or Zn 2p shell and out of the cell, while the valence electrons relax, without spin, and the atoms and the other core electrons are held. That cost less the 1s level's depth is set against its mean over eight O, or two atoms of that metal, drawn at random from the perfect cell, and the difference is added to the initial-state shift. A defect's cell is aligned with the perfect one on the levels of the half of the atoms that lie furthest from the defect. The atoms described are any hydroxyl's O, the nearest metal to any H on metal and, where electrons are trapped, the nearby metal or pair of metals whose spheres gain most s electrons in r²SCAN. Beside an H, those must also match the metals that hold the electrons in our DFT code. If that leaves no O or no metal, the most changed one is added, which is that within 4 Å whose 1s level the defect moves most, up or down. In, Ga and Zn count as bonded to O within 2.65, 2.35 and 2.5 Å, and to H within 2.45, 2.2 and 2.25, and H to O within 1.3.", "film's_making": "The film is modelled by 8 cubic, periodic and stoichiometric cells of 174 atoms, with no surface and no hydrogen of their own. A learned potential cooled each from a melt, at 10 K/ps from 1,900 to 700 K, at no pressure. r²SCAN relaxed the cells to zero pressure, though a cube keeps a shear stress of about 1 GPa, and aged them: it put a vacancy (neutral, and +2) or a proton at each O, or a hydride beside each metal atom, relaxed, undid that and relaxed again, and kept any form that was over 0.04 eV lower with no O–O or metal–metal bond. A wider search can still find lower ones. A sputtered or ALD film isn't made so, and its structure may differ.", "known_errors": "An initial-state shift can have the wrong sign beside a defect: in our first 450 or so defects, r²SCAN's hole added 0.4 to 1.0 eV at a hydroxyl, and took 0.3 to 1.0 eV from a metal with trapped electrons, 0.2 ± 0.1 from a hydride's metal and 0.1 ± 0.2 from an O beside a vacancy. Beside a charged defect that was alone, with no free carriers, the shifts would be roughly 0.2 eV higher for each positive charge and lower for each negative one, which can be 100% of them, and that isn't added. The few drawn atoms leave the zero of the shifts with a hole unsure by about 0.04 eV, or 8% of a shift of 0.5 eV. In five defects' cells, a cutoff of 600 eV or four k-points moved r²SCAN's shifts by at most 0.01 eV, or 2% of their mean size. Between gases, such shifts were within about 5% of those of PySCF with all electrons, though each metal had only two or three gases. No larger cell was tried, and no second code has repeated a film.", "lab_check": "Against hydroxyls' measured O 1s shifts in eight crystalline hydroxides and oxyhydroxides, r²SCAN's were 14% (0.16 eV) off on average, mostly too small, which passes our bar of 25%. LAK's and HSE06's were 12% off. In amorphous InGaZnO₄, ZnGa₂O₄ and ZnAl₂O₄, seven separations of O 1s from a metal's line, less the same in that metal's own oxide, were 92% (0.23 eV) off in r²SCAN, which misses that bar, though the sources themselves scatter by 0.1 to 0.3 eV. The shifts of metal–metal bonds in GaSe and InSe had the right sign and were 33% too small, but are too few for a test. No shift at a vacancy or a hydride was checked.", "series": "XPS shifts: single H atoms in oxygen vacancies in amorphous In–Ga–Zn oxide (In:Ga:Zn = 1:4:1)", "cell": {"name": "cell 6, site 136", "atoms_with_no_defect": "In12 Ga48 Zn12 O102", "side_Å": 13.08, "film's_density_g/cm³": 5.53}, "charge": "+1", "hydrogen_is": "H on metal", "metals_about_the_vacant_site_in_the_perfect_film": "InGaZn", "atoms_within_4_Å_of_the_defect_or_described_below,_by_their_numbers_in_this_cell,_xyz_in_Å": "the vacant site: -0.71 -0.22 0.22; H 173: 0.00 0.00 0.00; Ga 57: -0.11 -1.04 -1.35; In 3: 0.74 0.08 1.72; Zn 71: -2.73 -1.11 0.22; O 85: -1.45 -2.11 -0.80; O 86: -0.15 0.22 -2.64; O 77: 0.28 2.18 1.64; O 112: 1.46 -2.03 -1.40; O 104: 1.74 -1.91 1.39; O 146: 2.98 0.24 0.69; O 94: -3.44 0.09 -1.14; O 130: -2.76 1.98 1.19; O 134: -2.98 -0.49 2.42; O 82: -0.17 -0.81 3.34; Ga 16: 2.85 -1.52 -0.25; Zn 66: 0.92 1.87 -2.50; O 137: 2.22 2.42 -1.13; Ga 46: -1.26 3.05 1.29; Zn 62: 0.37 -3.32 1.64; In 10: -3.17 2.16 -0.96; O 89: -1.54 -3.53 1.53; O 109: -1.53 3.44 -0.49; Ga 37: 3.52 1.21 -0.78; O 167: 2.16 0.86 3.20; O 103: 3.56 -0.33 -1.74; Ga 50: -3.34 1.29 2.79; Ga 47: -1.84 -1.42 3.84", "atoms": [{"line": "O 1s of atom 85", "is": "the most changed O within 4 Å", "neighbours_(and_how_many_O_each_metal_has)": "Ga at 1.79 Å (3 O), Zn at 1.92 Å (4 O), In at 2.22 Å (6 O)", "from_the_defect_Å": 2.28, "in_the_perfect_film": "Ga at 1.82 Å (4 O), Zn at 2.00 Å (4 O), In at 2.12 Å (6 O)", "moved_from_there_Å": 0.5, "initial-state_shift_in_r²SCAN_eV": -0.34, "of_which_the_change_from_the_perfect_film_eV": 0.77, "shift_with_the_hole_eV": {"r²SCAN": -0.53, "LAK": -0.55, "HSE06": -0.54}}, {"line": "Ga 2p of atom 57", "is": "the nearest metal to an H on metal", "neighbours": "O at 1.79, 1.81 and 1.86 Å; H at 1.71 Å; nearest metal Zn at 3.05 Å", "from_the_defect_Å": 1.71, "in_the_perfect_film": "O at 1.82, 1.83, 1.85 and 1.89 Å; nearest metal Zn at 2.71 Å", "moved_from_there_Å": 0.17, "initial-state_shift_in_r²SCAN_eV": 0.28, "of_which_the_change_from_the_perfect_film_eV": 0.81, "shift_with_the_hole_eV": {"r²SCAN": 0.08, "LAK": 0.05, "HSE06": 0.1}}], "other_atoms_within_4_Å": {"columns": "the atom (and its neighbours), its distance from the defect in Å, its initial-state shift in r²SCAN, and the change in that from the perfect film, in eV", "rows": ["In 3 (5 O and 1 H, was 6 O) 1.87 0.45 0.61", "Zn 71 (4 O) 2.21 0.12 0.64", "O 86 (Ga2Zn) 2.66 0.21 0.24", "O 77 (InGaZn) 2.74 -0.02 0.20", "O 112 (InGa2) 2.87 0.29 0.16", "O 104 (InGaZn2) 2.94 0.13 0.13", "O 146 (InGa3) 3.07 0.79 0.11", "O 94 (InGaZn) 3.07 0.01 0.31", "O 130 (InGa2) 3.16 -0.09 0.14", "O 134 (Ga3Zn, was Ga3) 3.18 0.45 0.38", "O 82 (InGaZn) 3.22 -0.28 0.22", "Ga 16 (5 O) 3.24 0.55 0.11", "Zn 66 (4 O) 3.25 0.14 0.02", "O 137 (Ga2Zn) 3.47 0.50 0.03", "Ga 46 (4 O) 3.49 -0.06 0.10", "Zn 62 (4 O) 3.58 0.12 0.04", "In 10 (5 O) 3.62 0.26 0.08", "O 89 (InGaZn) 3.66 -0.51 0.01", "O 109 (InGa2) 3.80 0.07 0.04", "Ga 37 (4 O) 3.80 0.20 0.04", "O 167 (InGaZn2) 3.96 0.24 0.11", "O 103 (InGa2) 3.98 -0.07 0.07", "Ga 50 (4 O) 3.98 0.06 0.24", "Ga 47 (5 O) 3.98 0.16 0.26"]}, "initial-state_shifts_in_r²SCAN_of_the_cell's_101_O": {"mean_change_from_the_perfect_film_of_the_15_within_4_Å_eV": 0.19, "greatest_eV": {"here": 0.88, "at_the_same_sites_in_the_perfect_film": 0.88}, "number_over_+0.8_eV": {"here": 1, "at_the_same_sites_in_the_perfect_film": 1}}, "rough_addition_to_the_shifts_beside_the_defect_if_it_were_alone,_with_no_background_or_free_carriers,_as_a_point_charge_in_the_film's_calculated_static_permittivity_eV": 0.21, "mean_seconds_for_one_hole_on_16_vCPUs,_with_the_last_two_starting_from_r²SCAN's_orbitals": {"the start in PBEsol": 294, "r²SCAN": 450, "LAK": 394, "HSE06": 2743}, "run_times": ["r²SCAN ground state, with core levels and field gradients, in VASP, 2 runs (174 atoms): 579 to 763 s each on 16 vCPUs (AMD EPYC, Intel Xeon).", "single points with a core hole in r²SCAN, then LAK, then HSE06, in VASP, 2 runs (174 atoms): 3,726 to 4,037 s each on 16 vCPUs (Intel Xeon).", "LAK ground state, with core levels and field gradients, in VASP (174 atoms): 1,101 s on 16 vCPUs (AMD EPYC).", "HSE06 ground state, with core levels and field gradients, in VASP (174 atoms): 4,263 s on 16 vCPUs (Intel Xeon)."]}